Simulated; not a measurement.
{"material": "amorphous Si₉₃N₇ at 2.264 g/cm³", "nominal_atomic_percent": {"N": 7.0, "Si": 93.0}, "how_its_cells_were_made": "Learned potentials (NEPs) cooled 6 melts of about 101 atoms (starting temperature 2100 to 2200 K) at 3.6 to 60 K/ps, at the stated density. Of several coolings of each, the amorphous one of lowest energy was annealed by the learned potential PET-MAD. The amorphous ones were 2 from NEP89 and 4 from the NEP fitted to PBEsol. VASP, in r²SCAN+rVV10 without spin, then relaxed each glass's atoms at 0 K. Springs hindered gas molecules from forming while it was hot. The density is an input. So fast a quench leaves far more dangling bonds than a real film has, and the composition may really crystallise or unmix.", "cell": "Number 6 of 6. One cell's values scatter about the glass's.", "atoms_in_the_cell": {"N": 6, "Si": 92}, "structure": {"method": "A learned potential's quench, last relaxed in r²SCAN+rVV10 by our DFT code.", "cubic_cell_side_angstrom": 12.508, "positions_angstrom": {"N": [[5.67, 4.1, 0.26], [4.87, 9.17, 1.94], [5.5, 2.58, 2.63], [4.51, 5.27, 2.7], [3.25, 3.27, 1.28], [0.18, 6.76, 3.75]], "Si": [[11.77, 9.63, 1.95], [3.07, 8.64, 6.2], [4.84, 3.16, 11.44], [2.12, 0.18, 1.85], [0.0, 8.52, 3.91], [7.82, 3.17, 9.01], [11.85, 12.49, 6.21], [1.57, 0.39, 6.0], [7.93, 8.73, 8.43], [4.78, 3.88, 1.72], [3.71, 11.96, 0.23], [9.12, 4.72, 7.66], [6.76, 1.14, 8.0], [2.34, 5.83, 8.81], [10.83, 5.99, 8.64], [7.78, 8.03, 0.74], [0.21, 4.77, 9.46], [9.53, 6.37, 3.41], [3.26, 6.3, 2.04], [8.96, 1.54, 4.92], [6.99, 9.84, 12.01], [12.05, 3.24, 4.73], [1.46, 9.14, 0.91], [7.77, 6.47, 11.45], [4.23, 4.7, 7.73], [0.11, 0.57, 0.58], [1.03, 5.95, 2.46], [1.49, 2.75, 6.09], [8.32, 2.67, 2.89], [4.63, 12.49, 4.85], [5.14, 7.64, 5.6], [5.42, 0.91, 11.88], [8.0, 12.38, 6.38], [3.68, 6.98, 10.38], [2.47, 11.78, 4.09], [5.72, 6.15, 3.6], [2.4, 10.29, 11.59], [4.41, 2.14, 3.93], [10.89, 8.69, 5.6], [11.18, 1.67, 7.71], [8.74, 7.83, 5.1], [10.05, 7.8, 1.55], [2.89, 10.19, 8.01], [6.56, 12.28, 9.96], [9.12, 10.73, 7.85], [6.22, 8.18, 2.52], [8.9, 11.89, 9.9], [0.19, 2.98, 0.34], [3.82, 9.29, 9.98], [7.97, 6.69, 7.01], [2.48, 2.38, 2.57], [11.09, 0.85, 4.17], [10.52, 1.03, 9.85], [6.51, 1.48, 1.64], [5.73, 6.52, 7.55], [9.16, 10.67, 11.85], [2.58, 3.56, 12.18], [3.82, 3.16, 6.02], [10.08, 3.11, 6.23], [0.65, 9.53, 8.32], [5.69, 4.07, 9.49], [4.58, 1.13, 6.98], [7.08, 11.84, 2.37], [0.01, 0.08, 10.75], [7.72, 4.98, 2.85], [0.65, 2.75, 8.31], [5.44, 10.62, 1.13], [2.15, 9.47, 4.27], [11.12, 6.76, 12.24], [5.88, 6.35, 9.97], [9.03, 12.29, 1.08], [11.53, 5.71, 4.58], [6.79, 9.06, 4.62], [6.72, 11.4, 4.65], [11.36, 4.39, 11.4], [1.85, 1.31, 9.8], [11.32, 10.4, 7.08], [0.78, 6.96, 0.38], [7.39, 4.49, 0.45], [9.51, 2.87, 10.86], [3.26, 8.62, 2.37], [10.81, 9.0, 11.27], [0.24, 10.26, 10.49], [11.75, 6.79, 6.65], [0.51, 3.67, 2.55], [11.12, 12.05, 2.12], [9.48, 7.59, 9.92], [1.39, 7.43, 7.37], [2.74, 5.96, 12.24], [6.16, 9.86, 9.84], [2.8, 0.04, 8.01], [8.65, 2.31, 0.57]]}}, "density": {"method": "It's an input.", "g_per_cm3": 2.26}, "pressure": {"method": "The static pressure at that density, in r²SCAN+rVV10 by our DFT code.", "known_error": "It was within 1.5 GPa of VASP's in 19 films. It depends on the quench, and isn't a prediction of a deposited film's stress.", "gpa": -1.8}, "thermal_conductivity": {"method": "Calculated by the harmonic theory of Allen and Feldman, in r²SCAN+rVV10 without spin, by our plane-wave PAW DFT code. That relaxed the cell's atoms again at its volume, to 0.003 eV/Å, and found its force constants by perturbation theory, at 500 eV and the k-point (¼, ¼, ¼). They were interpolated to 4×4×4 wavevectors. The long-ranged forces of the Born charges are left out in this cell, where the filled and empty levels at that k-point, which may be a defect's, lie within 0.5 eV, and the levels there are smeared by 0.05 eV. A mode's diffusivity sums its couplings to the others by the heat flux, and we gave that sum's delta function a Gaussian's standard deviation of 1.1 meV, which is four spacings of the lower half of the modes. The modes have Bose–Einstein statistics, and the structure is frozen at every temperature. Anharmonicity, the long free paths of sound waves, any electrons' heat and a film's interfaces are left out.", "known_error": "It failed its check, and can read far too low. For 17 films of silicon nitride, silicon and carbon at room temperature, it gave a median 0.7 of the measured value, and 0.4 to 1.0 for eight in ten. It told them apart no better than one constant does. Hydrogenated silicon came out at a third of the measured value, and a bulk diamond-like carbon at under a tenth. Three carbon films read 0.8 to 1.5 at room temperature, and 0.4 to 0.9 at 100 K.", "cautions": ["Some of these results are doubtful; see the notes after them."], "at_300_k_w_per_m_k": 0.774, "along_x_y_and_z_at_300_k_w_per_m_k": [0.787, 0.752, 0.782], "by_temperature_w_per_m_k": {"100 K": 0.466, "150 K": 0.614, "200 K": 0.696, "250 K": 0.744, "300 K": 0.774, "400 K": 0.806, "500 K": 0.822, "600 K": 0.831}, "notes_on_the_results": {"cautions": ["In this cell, halving or doubling the Gaussian changes the value at 300 K by 13%.", "In this cell, halving or doubling the Gaussian changes the value at 100 K by 19%."]}}, "run_times": ["r²SCAN+rVV10 relaxation, perturbation theory and Allen–Feldman sums in our DFT code (98 atoms): 1,351 s on 16 vCPUs (AMD EPYC)."]}